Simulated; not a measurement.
{"formula": "Cu2ZrS3", "space_group": "P2_1/m", "property": "band gap", "method": {"name": "HSE06, without phonons or spin–orbit coupling, but for the values that name the coupling", "program": "dft", "known_error": "In our tests on nine compounds of Cu with an early transition metal, HSE06 was usually too wide, by 0.3 eV on average, and in two such oxides of Ag it was within 0.25."}, "notes": ["HSE06's band edges were sought on its k-mesh, at points where the ground state's bands lie at or near their edges, and where its own levels pointed to a narrower gap. So a place that symmetry doesn't fix is usually taken from those bands, and is only rough.", "Coordinates of k are in the reciprocal axes of the conventional cell."], "values": {"band_gap_eV": 1.35, "gap_type": "indirect", "valence_top_at": "zone-boundary point k = (0.5, 0, 0)", "conduction_bottom_at": "near k = (0.16, 0, −0.42)", "least_direct_gap_eV": 1.42, "least_direct_gap_at": "zone-boundary point k = (0, 0, 0.5)", "band_gap_with_spin_orbit_eV": 1.35}, "structure": {"cell": {"a": 6.589, "b": 3.65, "c": 9.641, "beta": 97.35}, "sites": [["Cu", "2e", 0.0805, 0.25, 0.412], ["Cu", "2e", 0.5915, 0.25, 0.0816], ["Zr", "2e", 0.2506, 0.25, 0.7018], ["S", "2e", 0.58, 0.25, 0.8387], ["S", "2e", 0.7304, 0.25, 0.4971], ["S", "2e", 0.9351, 0.25, 0.1793]], "relaxed_in": "r²SCAN+rVV10", "starting_structure": "a calculated one from the Alexandria database"}, "ground_state": {"method": "r²SCAN+rVV10", "program": "dft", "energy_above_hull_meV_per_atom": 85, "band_gap_eV": 0.69, "magnetic_order": "none"}, "notes_on_the_results": {"notes": ["Spin–orbit coupling doesn't change the gap in r²SCAN on this structure, and so is taken not to change HSE06's.", "The remaining notes are on the crystal's structure and ground state.", "The crystal lies 85 meV per atom above another structure of this formula, one built by analogy with a form of Cu₂ZrTe₃, in space group C2/m."]}, "run_times": {"this_property": ["HSE06 single point with band energies (12 atoms, 72 k-points, bands at 3 k-points): 29 s on 16 vCPUs (AMD EPYC).", "r²SCAN single point, 2 runs (12 atoms): 9 s (48 k-points) and 20 s (168 k-points) on 4 vCPUs (AMD EPYC).", "r²SCAN single point with band energies (12 atoms, 100 k-points, bands at 168 k-points): 10 s on 16 vCPUs (AMD EPYC).", "r²SCAN single point with band energies, 2 runs (12 atoms, 100 k-points): 14 s (bands at 10 k-points) and 18 s (bands at 40 k-points) on 4 vCPUs (AMD EPYC).", "r²SCAN+SOC single point with band energies (12 atoms, 72 k-points, with a search for the band edges over many further k-points): 17 s on 16 vCPUs (AMD EPYC).", "Together these used 19 vCPU-minutes.", "Of these, the runs added for a study of the band edges with spin–orbit coupling (methods run: r²SCAN, r²SCAN+SOC) used 11 vCPU-minutes.", "A calculation may also rest on runs that weren't added for it."]}}